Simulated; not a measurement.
{"material": "SrTiO₃/KSbO₃ on NdScO₃(001)", "family": "junctions of perovskite oxides", "design": {"substrate": "NdScO3", "face": "001", "first": "SrTiO3", "second": "KSbO3"}, "method": "PAW at 520 eV. Each layer is relaxed in r²SCAN as a strained bulk crystal. Its band edges are those of a dielectric-dependent hybrid, which is PBE0 with its share of exact exchange set once to the inverse of the layer's electronic permittivity in r²SCAN. r²SCAN adds the shifts from a finer k-mesh and from spin–orbit coupling. The potentials at the atoms of an r²SCAN superlattice line up the two layers, whose middles are held while the interfaces relax, and the barriers are the mean of its two interfaces'.", "check_against_measurements": {"summary": "The barrier for holes was compared with five measured junctions (Schafranek et al., 2011; Treske et al., 2015; Baniecki et al., 2017; Kim et al., 2019; Hoffmann et al., 2026), which are too few for a verdict. Two of the five are photoemission values that their authors think 0.3 and 0.4 eV too small, and two more junctions were left out since laboratories disagree. Its mean error was 0.58 eV in a value, more than the measured values' mean size of 0.34 eV, and 0.43 eV in a change between two junctions, which beats predicting no change (0.73 eV) only through one of the five. Two barriers calculated as 1.1 eV were measured as 0.16 and 0.30 eV, and one calculated as −0.54 eV as 0.15 eV. HSE06, which hadn't been chosen beforehand, did better on the same five, with 0.37 eV in a value and 0.16 eV in a change. The barrier for electrons did worse than predicting no change, with a mean error of 1.2 eV on six junctions, whose values were derived from valence offsets and gaps, or from tunnelling fits that their authors call underestimates (Kim et al., 2017 and 2019; Cho et al., 2021). Alloys and the gaps are unchecked.", "properties": {"barrier for holes": {"bar": "missed, with too few cases, an error in a change of 0.43 eV, against a bar of 0.35 and 0.73 for predicting no change, and an error in a value of 0.58 eV, against a bar of 0.17", "least_change_taken_as_resolved": "0.75 eV"}}, "failed": {"barrier for electrons": "an error in a change of 0.83 eV, against a bar of 0.13 and 0.27 for predicting no change"}}, "no_result": "A layer has next to no gap in r²SCAN, so it has no permittivity to set the hybrid by.", "run_times": ["r²SCAN relaxation of a strained layer in the DFT code, 4 runs (20 atoms): 24 to 57 s each on 16 vCPUs (AMD EPYC, Intel Xeon).", "r²SCAN bands and permittivity of a strained layer in the DFT code (20 atoms): 148 s on 16 vCPUs (Intel Xeon).", "r²SCAN bands and permittivity of a strained layer in the DFT code, with no result: 9 s on 16 vCPUs (AMD EPYC).", "r²SCAN relaxation of the superlattice (120 atoms): 473 s on 16 vCPUs (Intel Xeon)."]}